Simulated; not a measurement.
{"material": "amorphous B₇₉H₁₄C₇ at 1.928 g/cm³", "family": "covalent amorphous films", "design": {"base": "B", "second": "H", "second_percent": 14, "third": "C", "third_percent": 7, "fourth": null, "fourth_percent": 0, "packing": 82}, "nominal_atomic_percent": {"B": 79.0, "C": 7.0, "H": 14.0}, "method": "One cell of this glass, which learned potentials quenched from the melt and DFT then relaxed. One cell's values scatter about the glass's. Springs hindered gas molecules from forming while it was hot, and where there is Si they also hinder any O from bonding to C or H. The density is an input. So fast a quench leaves far more dangling bonds than a real film has, and the composition may really crystallise or unmix. VASP then calculated the cells in r²SCAN+rVV10 at one k-point, without spin. A cell counts as relaxed if no force is over 0.15 eV/Å. A learned potential proposes how the ions follow a strain or a field, and directions in which it slides are pinned. That can leave one cell's modulus a fifth too high. The moduli are Voigt's averages, an upper bound. Neighbours are counted within 0.4 Å of the sum of their covalent radii but not across four-membered rings, and their means are over the atoms other than hydrogen. The mean bond length averages each kind of bond's median, and leaves out bonds to hydrogen. The formation energy is from the elements' crystals and molecules, whose runs had their own cutoff and k-meshes, with no correction. The electrons' responses are plain r²SCAN's. The spectrum is of independent electrons on a finer mesh, with the empty bands raised by HSE06's shift. The index is at 633 nm, from ε∞ in a finite field, with that spectrum's dispersion. A defect's absorption can pull a cell's index below √ε∞.", "check_against_measurements": {"summary": "Against measurements on deposited films, at their measured densities, this method's mean error, and its root-mean-square error in a change, were: Young's modulus 15% high and 31% (9 cases, and 4 with no value); index 31% high and 76% (10 cases, and 7 with no value); dielectric constant κ 4% low and 23% (13 cases, and 1 with no value). Over amorphous materials of all sorts, they were 1% high and 2% for 50 bond lengths, and 1% high and 13% for 53 coordination numbers. The index did no better than predicting no change. No formation energy or thermal conductivity was compared.", "properties": {"Young's modulus": {"bar": "missed, with an error in a change of 31%, against a bar of 22% and 143% for predicting no change", "least_change_taken_as_resolved": "37%"}, "dielectric constant κ": {"bar": "missed, with an error in a change of 23%, against a bar of 15% and 40% for predicting no change", "least_change_taken_as_resolved": "27%"}, "mean bond length": {"bar": "missed, with an error in a change of 2.7% among films, against a bar of 2% and 22% for predicting no change", "least_change_taken_as_resolved": "4%"}, "mean coordination number": {"bar": "missed, with an error in a change of 13% (15% among films), against a bar of 10% and 69% for predicting no change", "least_change_taken_as_resolved": "17%"}}, "failed": {"refractive index": "an error in a change of 76%, against a bar of 3.5% and 18% for predicting no change"}}, "atoms_in_the_cell": {"B": 90, "C": 8, "H": 16}, "density_g_per_cm3": 1.928, "youngs_modulus_gpa": 213.937, "mean_coordination": 5.673, "mean_bond_length_angstrom": 1.762, "formation_energy_ev_per_atom": 0.158, "pressure_gpa": 1.274, "bulk_modulus_gpa": 115.189, "shear_modulus_gpa": 89.855, "hse06_gap_between_levels_at_gamma_ev": 0.828, "failures": ["It gave no response to a field. Its ε∞ was very uneven or far too large, as a level in the gap can make it, and is left out."], "structure_from_the_learned_potential": {"cubic_cell_side_angstrom": 9.777, "positions_angstrom": {"B": [[7.825, 2.285, 7.036], [9.419, 9.728, 2.831], [1.911, 8.453, 7.785], [0.661, 5.576, 1.103], [5.581, 9.5, 0.328], [8.593, 7.417, 3.038], [2.016, 0.535, 0.19], [8.144, 4.757, 3.994], [2.43, 8.765, 1.011], [9.251, 3.225, 7.753], [6.512, 1.741, 7.863], [7.789, 4.168, 7.274], [9.679, 3.814, 1.0], [4.931, 7.204, 7.497], [0.621, 1.118, 7.468], [4.195, 8.297, 0.785], [6.896, 4.688, 8.687], [6.469, 9.34, 2.053], [0.701, 2.401, 3.971], [6.309, 6.559, 6.486], [2.279, 0.713, 1.92], [1.693, 7.929, 2.388], [9.72, 2.736, 2.354], [0.856, 1.246, 2.64], [4.3, 8.665, 6.608], [6.57, 5.06, 3.473], [8.838, 3.106, 3.832], [3.218, 9.635, 7.45], [6.894, 7.569, 1.808], [6.783, 7.249, 0.054], [0.669, 6.104, 7.786], [1.197, 8.828, 9.368], [1.8, 7.016, 6.909], [8.881, 6.91, 7.893], [7.96, 2.263, 2.53], [1.621, 9.752, 6.641], [7.136, 3.436, 3.432], [0.89, 7.736, 5.222], [7.591, 3.122, 8.618], [8.866, 5.5, 5.239], [9.103, 1.218, 1.763], [9.151, 5.271, 6.848], [2.403, 1.434, 7.256], [1.693, 4.247, 0.539], [9.063, 8.443, 5.75], [7.762, 3.855, 0.451], [1.621, 1.857, 8.792], [0.442, 0.632, 4.273], [7.245, 8.817, 0.609], [2.374, 6.921, 5.309], [5.984, 5.964, 2.173], [5.304, 6.838, 1.002], [0.798, 4.406, 7.546], [7.641, 1.756, 4.169], [5.009, 7.53, 4.026], [2.914, 9.088, 9.085], [7.692, 0.552, 2.829], [6.023, 8.326, 6.601], [7.298, 9.005, 7.541], [0.315, 9.224, 7.848], [6.318, 8.58, 8.895], [8.524, 0.172, 4.394], [7.794, 6.004, 2.4], [7.859, 6.164, 9.213], [0.584, 7.07, 3.375], [3.226, 1.063, 8.774], [5.08, 7.432, 9.22], [8.934, 2.676, 9.534], [5.736, 6.047, 4.77], [4.768, 9.64, 1.813], [9.185, 1.831, 5.116], [0.768, 3.343, 9.085], [6.451, 7.681, 5.031], [7.95, 8.186, 4.493], [4.795, 5.711, 6.335], [9.609, 6.468, 9.542], [4.023, 6.35, 4.914], [3.682, 8.074, 4.989], [7.545, 5.834, 7.465], [1.19, 5.196, 9.116], [9.198, 7.037, 4.688], [5.212, 8.939, 5.151], [3.554, 7.019, 6.495], [6.756, 3.261, 1.699], [2.129, 8.391, 4.2], [5.24, 8.008, 2.411], [0.435, 0.605, 9.176], [0.418, 7.869, 0.79], [6.692, 0.45, 8.853], [8.621, 5.366, 0.965]], "C": [[8.794, 8.466, 7.308], [3.742, 0.889, 2.439], [1.271, 9.365, 5.129], [7.893, 0.292, 9.77], [1.436, 6.255, 2.344], [8.973, 1.136, 0.207], [9.723, 8.269, 2.252], [9.296, 1.985, 6.71]], "H": [[2.803, 2.259, 6.495], [7.319, 3.505, 6.294], [1.611, 3.007, 4.438], [5.725, 4.733, 8.862], [6.551, 2.304, 4.488], [4.02, 1.918, 2.188], [5.467, 2.121, 7.45], [2.304, 5.675, 2.642], [2.608, 3.807, 1.142], [3.761, 0.839, 3.529], [2.876, 5.814, 4.541], [5.392, 0.247, 4.71], [4.186, 1.618, 9.18], [5.703, 2.776, 1.491], [1.682, 4.048, 6.843], [4.553, 4.622, 6.746]]}}, "structure_relaxed_by_dft": {"cubic_cell_side_angstrom": 9.777, "positions_angstrom": {"B": [[7.84, 2.481, 7.062], [9.468, 9.763, 2.839], [1.926, 8.424, 7.81], [0.769, 5.537, 1.081], [5.849, 0.049, 0.559], [8.613, 7.442, 2.976], [2.006, 0.592, 0.146], [7.973, 4.751, 4.125], [2.329, 8.878, 0.986], [9.242, 3.154, 7.855], [6.56, 1.678, 7.765], [7.866, 4.206, 7.332], [9.547, 3.918, 1.207], [4.953, 7.118, 7.427], [0.613, 1.077, 7.458], [4.389, 8.553, 0.439], [6.961, 4.715, 8.809], [6.519, 9.414, 2.145], [0.626, 2.436, 4.057], [6.323, 6.514, 6.475], [2.267, 0.78, 1.929], [1.832, 8.002, 2.405], [9.593, 2.798, 2.505], [0.846, 1.343, 2.679], [4.317, 8.598, 6.613], [6.568, 5.167, 3.267], [8.663, 3.042, 3.983], [3.23, 9.581, 7.438], [7.116, 7.741, 2.051], [6.781, 7.233, 0.15], [0.633, 6.065, 7.783], [1.22, 8.859, 9.363], [1.839, 6.959, 6.972], [8.878, 6.919, 7.879], [7.874, 2.221, 2.664], [1.631, 9.686, 6.633], [7.149, 3.613, 3.214], [0.883, 7.72, 5.116], [7.615, 3.154, 8.634], [8.867, 5.542, 5.232], [9.073, 1.261, 1.827], [9.131, 5.347, 6.826], [2.427, 1.378, 7.193], [1.455, 4.086, 0.579], [9.073, 8.362, 5.722], [7.842, 3.81, 0.482], [1.634, 1.847, 8.699], [0.481, 0.642, 4.292], [7.274, 8.801, 0.699], [2.371, 6.928, 5.292], [6.011, 6.401, 2.109], [5.065, 6.829, 0.879], [0.727, 4.376, 7.429], [7.567, 1.607, 4.3], [5.003, 7.497, 4.046], [2.98, 9.099, 9.124], [7.713, 0.539, 2.909], [6.033, 8.295, 6.586], [7.241, 8.959, 7.553], [0.319, 9.194, 7.848], [6.041, 8.648, 9.204], [8.58, 0.122, 4.414], [7.837, 6.082, 2.29], [7.862, 6.24, 9.225], [0.599, 7.132, 3.265], [3.23, 1.074, 8.728], [5.05, 7.295, 9.126], [8.962, 2.688, 9.584], [5.784, 6.028, 4.77], [4.779, 9.625, 1.864], [9.137, 1.76, 5.161], [0.89, 3.343, 8.9], [6.469, 7.65, 5.028], [7.956, 8.143, 4.459], [4.801, 5.652, 6.292], [9.612, 6.51, 9.552], [4.01, 6.293, 4.88], [3.689, 8.048, 5.02], [7.533, 5.833, 7.506], [1.106, 5.088, 9.076], [9.219, 7.0, 4.583], [5.219, 8.886, 5.155], [3.557, 6.954, 6.479], [6.736, 3.206, 1.638], [2.184, 8.392, 4.178], [5.348, 8.043, 2.488], [0.431, 0.618, 9.174], [0.363, 7.919, 0.718], [6.738, 0.424, 8.795], [8.599, 5.421, 0.912]], "C": [[8.781, 8.451, 7.303], [3.733, 0.863, 2.489], [1.328, 9.362, 5.113], [7.913, 0.262, 9.757], [1.504, 6.291, 2.295], [8.985, 1.169, 0.269], [0.022, 8.33, 2.216], [9.243, 1.905, 6.734]], "H": [[2.818, 2.2, 6.426], [7.38, 3.525, 6.304], [1.485, 3.12, 4.514], [5.784, 4.734, 8.966], [6.52, 1.832, 4.827], [4.049, 1.886, 2.205], [5.603, 1.97, 7.106], [2.295, 5.657, 2.695], [2.435, 3.618, 1.067], [3.735, 0.876, 3.585], [2.857, 5.802, 4.49], [5.347, 0.195, 4.717], [4.183, 1.668, 9.109], [5.663, 2.773, 1.366], [1.536, 4.021, 6.633], [4.585, 4.555, 6.71]]}}, "run_times": ["melt and quenches on learned NEPs in LAMMPS, and an anneal on PET-MAD-S 1.6, 6 runs (110 to 114 atoms): 3,491 to 8,205 s each on 4 vCPUs (AMD EPYC, Intel Xeon).", "r²SCAN+rVV10 relaxation in VASP, 6 runs (110 to 114 atoms): 528 to 1,628 s each on 16 vCPUs (AMD EPYC, Intel Xeon).", "r²SCAN response to a field in VASP, 4 runs (110 to 114 atoms): 520 to 1,896 s each on 16 vCPUs (AMD EPYC, Intel Xeon).", "r²SCAN+rVV10 force constants in VASP, 3 runs (110 to 114 atoms): 447 to 524 s each on 16 vCPUs (AMD EPYC, Intel Xeon).", "r²SCAN+rVV10 elastic constants in VASP, 5 runs (110 to 114 atoms): 526 to 1,509 s each on 16 vCPUs (AMD EPYC, Intel Xeon).", "HSE06 levels in VASP, 4 runs (110 to 114 atoms): 58 to 161 s each on 16 vCPUs (AMD EPYC).", "r²SCAN optical spectrum in VASP, 4 runs (110 to 114 atoms): 211 to 456 s each on 16 vCPUs (AMD EPYC, Intel Xeon).", "a step, with no result: 3,295 s on 16 vCPUs (AMD EPYC).", "r²SCAN+rVV10 elastic constants in VASP, with no result: 338 s on 16 vCPUs (AMD EPYC)."]}